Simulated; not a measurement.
{"series": "Crystals in I4/mmm with 1 Nb and 1+2 X in the primitive cell: Hall coefficients", "what_changes": "the element X, and at times its site or the structure's type", "about": "These values are gathered from the members' own records, and the series may have further members that aren't given here. A pair of members is compared in the methods that have both. The methods disagree on it if two put it in opposite orders, each by more than any stated margin, and it's otherwise too close to tell if one is within that margin. Signs are counted likewise. A percentage is null where the mean size is within the margin. Agreement between methods doesn't show that they're right.", "quantities": [{"quantity": "the mean weak-field Hall coefficient at 295 K, for equal mean free paths, in 1e-10 m³/C", "methods_and_checks": ["Plane-wave PAW DFT, on perfect crystals at zero pressure, some of which may really be disordered, or stable only at another pressure or temperature. The main method is r²SCAN. Every method takes the main one's 0 K lattice. The transport is semiclassical, and the scattering isn't calculated: all states are assumed to have equal paths. The mean is a third of the Hall tensor's trace, and is negative for electrons. Our Hall coefficients missed their lab check, which was fixed beforehand for equal paths. In 15 nonmagnetic compounds at room temperature, two of them silicides and none an aluminide, the main method's differed from the measured ones by a median 59%, with one sign wrong, and 5 of 14 elements' signs were wrong too. For equal times the compounds' differed by 57%, with no sign wrong. With the phonons' own scattering they differed by 39%, with no sign wrong, in the 14 that gave a value. Most of the measurements are of films or were read off figures, and three doubtful ones were left out. Other studies of three of our worst misses, which we looked for only afterwards, differ from those used by up to tenfold and lie nearer to ours, so these figures may overstate our errors up to twofold."], "members": [{"member": "Al3Nb (I4/mmm)", "note": "The mean Hall coefficient's sign depends on the scattering: r²SCAN's for equal paths is the opposite of that for equal times and the phonons' own scattering in r²SCAN, and so may be wrong.", "r²SCAN": 22.9, "PBEsol": 16.4, "LAK": 29.6, "HSE06": 17.8, "r²SCAN with spin–orbit coupling": 24.1}, {"member": "NbNi3 (I4/mmm)", "r²SCAN": 0.919, "PBEsol": 0.911, "LAK": 0.968, "HSE06": 0.97, "r²SCAN with spin–orbit coupling": 0.92}, {"member": "NbGa3 (I4/mmm)", "note": "In r²SCAN its bands' parts of the mean Hall coefficient for equal paths nearly cancel, so unequal scattering could change even its sign.", "r²SCAN": 4.14, "PBEsol": -0.127, "LAK": 7.38, "HSE06": 4.83, "r²SCAN with spin–orbit coupling": -1.08}, {"member": "NbPd3 (I4/mmm)", "note": "In r²SCAN its bands' parts of the mean Hall coefficient for equal paths nearly cancel, so unequal scattering could change even its sign.", "r²SCAN": 0.396, "PBEsol": 0.3, "LAK": 0.546, "HSE06": 1.75, "r²SCAN with spin–orbit coupling": 0.413}], "agreement": {"margin": 0.05, "all methods": {"on_each_member's_sign": {"agree": 3, "disagree": 1}, "on_each_pair's_order": {"agree": 3, "disagree": 3}}, "PBEsol against r²SCAN": {"on_each_member's_sign": {"agree": 3, "disagree": 1}, "on_each_pair's_order": {"agree": 4, "disagree": 2}, "mean_difference": -2.72, "mean_absolute_difference_as_percent_of_the_mean_size": 38.3, "mean_absolute_difference_in_changes_between_members_as_percent_of_their_mean_size": 33.4}, "LAK against r²SCAN": {"on_each_member's_sign": {"agree": 4, "disagree": 0}, "on_each_pair's_order": {"agree": 6, "disagree": 0}, "mean_difference": 2.53, "mean_absolute_difference_as_percent_of_the_mean_size": 35.8, "mean_absolute_difference_in_changes_between_members_as_percent_of_their_mean_size": 32.6}, "HSE06 against r²SCAN": {"on_each_member's_sign": {"agree": 4, "disagree": 0}, "on_each_pair's_order": {"agree": 5, "disagree": 1}, "mean_difference": -0.751, "mean_absolute_difference_as_percent_of_the_mean_size": 25.4, "mean_absolute_difference_in_changes_between_members_as_percent_of_their_mean_size": 28.3}, "r²SCAN with spin–orbit coupling against r²SCAN": {"on_each_member's_sign": {"agree": 3, "disagree": 1}, "on_each_pair's_order": {"agree": 4, "disagree": 2}, "mean_difference": -1.0, "mean_absolute_difference_as_percent_of_the_mean_size": 22.7, "mean_absolute_difference_in_changes_between_members_as_percent_of_their_mean_size": 27.3}}}, {"quantity": "the mean weak-field Hall coefficient at 295 K, for equal relaxation times, in 1e-10 m³/C", "methods_and_checks": ["Plane-wave PAW DFT, on perfect crystals at zero pressure, some of which may really be disordered, or stable only at another pressure or temperature. The main method is r²SCAN. Every method takes the main one's 0 K lattice. The transport is semiclassical, and the scattering isn't calculated: all states are assumed to have equal times. The mean is a third of the Hall tensor's trace, and is negative for electrons. Our Hall coefficients missed their lab check, which was fixed beforehand for equal paths. In 15 nonmagnetic compounds at room temperature, two of them silicides and none an aluminide, the main method's differed from the measured ones by a median 59%, with one sign wrong, and 5 of 14 elements' signs were wrong too. For equal times the compounds' differed by 57%, with no sign wrong. With the phonons' own scattering they differed by 39%, with no sign wrong, in the 14 that gave a value. Most of the measurements are of films or were read off figures, and three doubtful ones were left out. Other studies of three of our worst misses, which we looked for only afterwards, differ from those used by up to tenfold and lie nearer to ours, so these figures may overstate our errors up to twofold."], "members": [{"member": "Al3Nb (I4/mmm)", "note": "The mean Hall coefficient's sign depends on the scattering: r²SCAN's for equal paths is the opposite of that for equal times and the phonons' own scattering in r²SCAN, and so may be wrong.", "r²SCAN": -30.7, "PBEsol": -19.4, "LAK": -42.1, "HSE06": -40.2, "r²SCAN with spin–orbit coupling": -25.8}, {"member": "NbNi3 (I4/mmm)", "r²SCAN": 1.77, "PBEsol": 1.75, "LAK": 1.93, "HSE06": 1.55, "r²SCAN with spin–orbit coupling": 1.77}, {"member": "NbGa3 (I4/mmm)", "note": "In r²SCAN its bands' parts of the mean Hall coefficient for equal paths nearly cancel, so unequal scattering could change even its sign.", "r²SCAN": 2.02, "PBEsol": -2.69, "LAK": 1.2, "HSE06": -1.99, "r²SCAN with spin–orbit coupling": 2.08}, {"member": "NbPd3 (I4/mmm)", "note": "In r²SCAN its bands' parts of the mean Hall coefficient for equal paths nearly cancel, so unequal scattering could change even its sign.", "r²SCAN": 3.21, "PBEsol": 2.95, "LAK": 3.43, "HSE06": 3.41, "r²SCAN with spin–orbit coupling": 3.19}], "agreement": {"margin": 0.05, "all methods": {"on_each_member's_sign": {"agree": 3, "disagree": 1}, "on_each_pair's_order": {"agree": 5, "disagree": 1}}, "PBEsol against r²SCAN": {"on_each_member's_sign": {"agree": 3, "disagree": 1}, "on_each_pair's_order": {"agree": 5, "disagree": 1}, "mean_difference": 1.58, "mean_absolute_difference_as_percent_of_the_mean_size": 43.2, "mean_absolute_difference_in_changes_between_members_as_percent_of_their_mean_size": 47.3}, "LAK against r²SCAN": {"on_each_member's_sign": {"agree": 4, "disagree": 0}, "on_each_pair's_order": {"agree": 5, "disagree": 1}, "mean_difference": -2.96, "mean_absolute_difference_as_percent_of_the_mean_size": 33.4, "mean_absolute_difference_in_changes_between_members_as_percent_of_their_mean_size": 35.1}, "HSE06 against r²SCAN": {"on_each_member's_sign": {"agree": 3, "disagree": 1}, "on_each_pair's_order": {"agree": 5, "disagree": 1}, "mean_difference": -3.38, "mean_absolute_difference_as_percent_of_the_mean_size": 36.9, "mean_absolute_difference_in_changes_between_members_as_percent_of_their_mean_size": 32.3}, "r²SCAN with spin–orbit coupling against r²SCAN": {"on_each_member's_sign": {"agree": 4, "disagree": 0}, "on_each_pair's_order": {"agree": 6, "disagree": 0}, "mean_difference": 1.23, "mean_absolute_difference_as_percent_of_the_mean_size": 13.2, "mean_absolute_difference_in_changes_between_members_as_percent_of_their_mean_size": 14.5}}}, {"quantity": "the mean weak-field Hall coefficient at 295 K, for the phonons' own scattering, in 1e-10 m³/C", "methods_and_checks": ["Plane-wave PAW DFT, on perfect crystals at zero pressure, some of which may really be disordered, or stable only at another pressure or temperature. The main method is r²SCAN. The linearised Boltzmann equation was solved at 295 K, at each functional's own 0 K lattice and without spin–orbit coupling, with harmonic phonons and their couplings from density-functional perturbation theory. It leaves out thermal expansion, anharmonicity, defects and all other scattering. The mean is a third of the Hall tensor's trace, and is negative for electrons. Our Hall coefficients missed their lab check, which was fixed beforehand for equal paths. In 15 nonmagnetic compounds at room temperature, two of them silicides and none an aluminide, the main method's differed from the measured ones by a median 59%, with one sign wrong, and 5 of 14 elements' signs were wrong too. For equal times the compounds' differed by 57%, with no sign wrong. With the phonons' own scattering they differed by 39%, with no sign wrong, in the 14 that gave a value. Most of the measurements are of films or were read off figures, and three doubtful ones were left out. Other studies of three of our worst misses, which we looked for only afterwards, differ from those used by up to tenfold and lie nearer to ours, so these figures may overstate our errors up to twofold."], "members": [{"member": "Al3Nb (I4/mmm)", "note": "With the phonons' scattering, the methods disagree on the mean Hall coefficient's sign.", "r²SCAN": -2.99, "PBEsol": 7.5, "RPBE": 6.2}, {"member": "NbNi3 (I4/mmm)", "r²SCAN": 1.92, "PBEsol": 1.85, "RPBE": 1.93}, {"member": "NbGa3 (I4/mmm)", "r²SCAN": 15.5, "PBEsol": 13.1, "RPBE": 15.2}, {"member": "NbPd3 (I4/mmm)", "r²SCAN": 4.5, "PBEsol": 3.75, "RPBE": 4.43}], "agreement": {"margin": 0.05, "all methods": {"on_each_member's_sign": {"agree": 3, "disagree": 1}, "on_each_pair's_order": {"agree": 4, "disagree": 2}}, "PBEsol against r²SCAN": {"on_each_member's_sign": {"agree": 3, "disagree": 1}, "on_each_pair's_order": {"agree": 4, "disagree": 2}, "mean_difference": 1.82, "mean_absolute_difference_as_percent_of_the_mean_size": 55.0, "mean_absolute_difference_in_changes_between_members_as_percent_of_their_mean_size": 67.8}, "RPBE against r²SCAN": {"on_each_member's_sign": {"agree": 3, "disagree": 1}, "on_each_pair's_order": {"agree": 4, "disagree": 2}, "mean_difference": 2.21, "mean_absolute_difference_as_percent_of_the_mean_size": 38.4, "mean_absolute_difference_in_changes_between_members_as_percent_of_their_mean_size": 49.2}}}, {"quantity": "the transverse magnetoresistance at 295 K, in 10 T and for a path of 10 nm, in %", "methods_and_checks": ["Plane-wave PAW DFT, on perfect crystals at zero pressure, some of which may really be disordered, or stable only at another pressure or temperature. The main method is r²SCAN. Every method takes the main one's 0 K lattice. The transport is semiclassical, and the scattering isn't calculated: all states are assumed to have equal paths. It's a mean over three axes at right angles, and has no lab check."], "members": [{"member": "Al3Nb (I4/mmm)", "r²SCAN": 2.3, "PBEsol": 2.2, "LAK": 2.8, "HSE06": 1.7, "r²SCAN with spin–orbit coupling": 2.1}, {"member": "NbNi3 (I4/mmm)", "r²SCAN": 0.19, "PBEsol": 0.2, "LAK": 0.18, "HSE06": 0.22, "r²SCAN with spin–orbit coupling": 0.19}, {"member": "NbGa3 (I4/mmm)", "r²SCAN": 3.3, "PBEsol": 3.3, "LAK": 3.5, "HSE06": 2.7, "r²SCAN with spin–orbit coupling": 2.7}, {"member": "NbPd3 (I4/mmm)", "r²SCAN": 0.4, "PBEsol": 0.4, "LAK": 0.39, "HSE06": 0.31, "r²SCAN with spin–orbit coupling": 0.39}], "agreement": {"margin": 0.01, "all methods": {"on_each_member's_sign": {"agree": 4, "disagree": 0}, "on_each_pair's_order": {"agree": 6, "disagree": 0}}, "PBEsol against r²SCAN": {"on_each_member's_sign": {"agree": 4, "disagree": 0}, "on_each_pair's_order": {"agree": 6, "disagree": 0}, "mean_difference": -0.0225, "mean_absolute_difference_as_percent_of_the_mean_size": 1.8, "mean_absolute_difference_in_changes_between_members_as_percent_of_their_mean_size": 2.9}, "LAK against r²SCAN": {"on_each_member's_sign": {"agree": 4, "disagree": 0}, "on_each_pair's_order": {"agree": 6, "disagree": 0}, "mean_difference": 0.17, "mean_absolute_difference_as_percent_of_the_mean_size": 11.6, "mean_absolute_difference_in_changes_between_members_as_percent_of_their_mean_size": 15.5}, "HSE06 against r²SCAN": {"on_each_member's_sign": {"agree": 4, "disagree": 0}, "on_each_pair's_order": {"agree": 6, "disagree": 0}, "mean_difference": -0.315, "mean_absolute_difference_as_percent_of_the_mean_size": 21.3, "mean_absolute_difference_in_changes_between_members_as_percent_of_their_mean_size": 21.4}, "r²SCAN with spin–orbit coupling against r²SCAN": {"on_each_member's_sign": {"agree": 4, "disagree": 0}, "on_each_pair's_order": {"agree": 6, "disagree": 0}, "mean_difference": -0.202, "mean_absolute_difference_as_percent_of_the_mean_size": 13.1, "mean_absolute_difference_in_changes_between_members_as_percent_of_their_mean_size": 17.7}}}]}